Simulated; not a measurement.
{"formula": "Hf3Si2", "space_group": "P4/mbm", "property": "phonon-limited electrical resistivity", "method": {"name": "Harmonic phonons and their coupling to the electrons by linear response in r²SCAN, without spin–orbit coupling, and then the Boltzmann equation, whose result our own script scales to the converged plasma energy", "program": "dft", "known_error": "In our tests it gave 0.35 to 1.6 times the measured resistivities of 37 compounds, and typically 0.85 times."}, "notes": ["The mesh of phonons stands for a supercell 12 Å wide. The electrons' smearing of 0.4 eV, with which the phonons were calculated, can hide a weak charge-density wave. For the sums over the Fermi surface, the phonons and their coupling were interpolated onto a much denser mesh.", "The resistivity that is given without an axis is the inverse of the conductivity's mean over directions, the mean free path is a mean too, and the plasma energy a root mean square.", "In our tests on 20 superconductors, λ in r²SCAN was typically 1.5 times the value inferred from experiment."], "caution": "Some of these results are doubtful; see the notes after them.", "structure": {"cell": {"a": 7.001, "c": 3.658}, "sites": [["Hf", "2a", 0, 0, 0], ["Hf", "4h", 0.1732, 0.6732, 0.5], ["Si", "4g", 0.3764, 0.8764, 0]], "relaxed_in": "r²SCAN", "starting_structure": "a calculated one from the Materials Project"}, "values": {"resistivity_300K_microohm_cm": 35, "resistivity_by_axis_300K_microohm_cm": {"a": 39, "c": 30}, "resistivity_rise_300K_percent_per_K": 0.37, "resistivity_77K_microohm_cm": 5.5, "resistivity_of_8nm_wire_along_best_of_three_axes_300K_microohm_cm": 43, "current_weighted_mean_free_path_300K_nm": 4.7, "drude_lifetime_300K_fs": 11, "electronic_thermal_conductivity_by_wiedemann_franz_300K_W_per_m_K": 21, "plasma_energy_eV": 3.6, "plasma_energy_by_axis_eV": {"a": 3.3, "c": 4.0}, "root_mean_square_fermi_speed_1e6_m_per_s": 0.36, "states_of_both_spins_at_fermi_level_per_eV_per_atom": 0.66, "electron_phonon_coupling_lambda": 0.4, "transport_electron_phonon_coupling": 0.42, "phonon_energy_below_which_half_of_the_transport_coupling_lies_meV": 16, "phonon_energy_below_which_half_of_the_resistivity_at_77K_lies_meV": 14}, "ground_state": {"method": "r²SCAN", "program": "dft", "energy_above_hull_meV_per_atom": 0, "magnetic_order": "none"}, "notes_on_the_results": {"notes": ["In μΩ cm, the resistivity is 1207 times the transport coupling, λ_tr, over the square of the plasma energy in eV, times 0.94 for how fully 300 K excites the phonons, and times 0.94 for the rest: the current favours the states that scatter least, and the bands change within kT of the Fermi level. The rise with temperature and the value at 77 K are by Ziman's formula, which at 77 K lay 10 to 80% above the full Boltzmann equation in our tests.", "The wire is a square one along c, the best of three directions at right angles, whose walls scatter every electron diffusely. Wires in other directions may differ: in our two tests on cubic metals, they gave up to 7% more in NiAl, and about twice as much in ReO₃.", "The mean free path isn't scaled to the converged plasma energy, and its convergence with the mesh for the Fermi surface wasn't checked. With an eighth of the points on the mesh for the Fermi surface, the resistivity comes out 1% lower, and the wire's differs by under 1%. The full mesh's density of states is within 3% of the converged one. The phonons' own mesh wasn't refined. At q = (0.5, 0, 0) and q = (0.5, 0, 0.5) in the reciprocal axes of the cell that is given, where a distortion would double the primitive cell, the phonons are merely interpolated, so an instability there could be missed."]}, "run_times": {"this_property": ["r²SCAN single point, 2 runs (10 atoms): 14 s (450 k-points) and 17 s (72 k-points) on 4 vCPUs.", "r²SCAN relaxation (10 atoms, 216 k-points, 3 steps): 15 s on 4 vCPUs (Intel Xeon 6975P-C).", "r²SCAN DFPT electron–phonon coupling with its ground state, Boltzmann resistivity and Eliashberg equations (10 atoms, 216 k-points, 8-point q-mesh, 4,096-point fine k- and q-mesh): 38 min on 60 vCPUs (AMD EPYC).", "Together these used 38 vCPU-hours."]}}